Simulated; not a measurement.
{"material": "Ge/Si₀.₃₇₅Ge₀.₅₆₂₅Sn₀.₀₆₂₅ on Ge(001)", "family": "junctions of silicon, germanium and tin", "design": {"substrate": "Ge", "face": "001", "first": "Ge", "second": "Si0.375Ge0.5625Sn0.0625"}, "junction": "Ge/Si₀.₃₇₅Ge₀.₅₆₂₅Sn₀.₀₆₂₅ on Ge(001)", "substrate": "Ge", "face": "001", "method": "VASP. Each layer is strained to the substrate's lattice and relaxed in r²SCAN+rVV10. Its band edges are HSE06's, plus the shift that spin–orbit coupling gives the valence edge in r²SCAN. A superlattice of the two, relaxed in r²SCAN, lines them up. An alloy's conduction edge is the centre of its lowest unfolded valley. Its valence edge comes from the centre of its cell's three top levels, split again by the standard three-band formula, with its parents' calculated splitting under this strain and the cell's own strength of spin–orbit coupling.", "check_against_measurements": {"summary": "Against 19 measured junctions on (001), the barrier for holes missed by 0.10 eV on average, which passed narrowly. Most were measured by only one laboratory each, 17 have pure silicon as one side, and only three differ in tin, by up to 10%. The four barriers for electrons all join silicon to alloys with at most 35% germanium, so those in germanium-rich or tin alloys are unchecked, as are junctions of germanium with its tin alloys, the (110) face and the gaps.", "properties": {"barrier for holes": {"bar": "met", "least_change_taken_as_resolved": "0.2 eV"}, "barrier for electrons": {"bar": "missed, with only four measured junctions against the six needed, though those were 0.05 eV off on average", "least_change_taken_as_resolved": "0.2 eV"}}}, "limits": "The atoms are at rest and the interfaces abrupt. Each layer is taken as coherent and uniform, whether or not it could be grown so. This method's gaps are mostly too small, by up to about 0.3 eV in cubic III–V compounds, 0.5 in cubic II–VI ones and 0.9 in ZnO, so it can close a narrow gap that is really open. Against the centre of the top levels in cells of 256 atoms, in r²SCAN without spin–orbit coupling, an alloy's valence edge was mostly within 0.04 eV, but up to 0.12 too low in alloys of very unlike anions, whose highest, partly localised level lay up to 0.18 above it. The small cell also mixes the valleys, so the conduction edge can lie 0.3 eV above the cell's lowest level, and is then uncertain by about 0.1.", "definition": "A barrier is the step in energy that a carrier meets in passing from the first layer into the second, as the mean of the superlattice's two interfaces. For electrons it is the second layer's conduction edge less the first's, and for holes the first layer's valence edge less the second's.", "barriers_eV": {"HSE06": {"electrons": -0.114, "holes": 0.142}, "HSE06 with spin–orbit coupling": {"electrons": -0.114, "holes": 0.174}}, "alignment_as_calculated": "of type II, with electrons in the second layer and holes in the first, whose edges lie 0.60 eV apart, though its smaller barrier is near enough to zero for the method's error to change the type", "first_layer": {"material": "Ge", "cell": "four atoms", "unstrained_a_by_Vegards_law_A": 5.65, "mean_strain_in_plane_percent": 0.0, "strain_along_growth_axis_percent": 0.0, "mean_tensile_stress_in_plane_GPa": -0.0, "mean_bond_lengths_A": {"Ge–Ge": 2.447}, "band_gap_eV": {"HSE06": 0.812, "HSE06 with spin–orbit coupling": 0.716}, "HSE06_valleys_above_conduction_edge_eV": {"L": [-0.0, -0.0, 0.0, 0.0], "Γ": [0.09], "Δ": [0.24, 0.24, 0.24], "X": [0.44, 0.44, 0.44]}, "r2SCAN_splitting_of_top_two_valence_bands_eV": 0.0, "structure_before_relaxing": {"cell_A": [[3.995, 0.0, 0.0], [0.0, 3.995, 0.0], [0.0, 0.0, 5.65]], "symbols": ["Ge", "Ge", "Ge", "Ge"], "positions_A": [[0.0, 0.0, 0.706], [1.998, 0.0, 2.119], [1.998, 1.998, 3.531], [0.0, 1.998, 4.944]]}, "structure_after_relaxing": {"cell_A": [[3.995, 0.0, 0.0], [0.0, 3.995, 0.0], [0.0, 0.0, 5.65]], "symbols": ["Ge", "Ge", "Ge", "Ge"], "positions_A": [[0.0, 0.0, 0.706], [1.998, 0.0, 2.119], [1.998, 1.998, 3.531], [0.0, 1.998, 4.944]]}}, "second_layer": {"material": "Si0.375Ge0.5625Sn0.0625", "cell": "one special quasirandom structure of 32 atoms", "unstrained_a_by_Vegards_law_A": 5.623, "mean_strain_in_plane_percent": 0.48, "strain_along_growth_axis_percent": -0.49, "mean_tensile_stress_in_plane_GPa": 0.9, "mean_bond_lengths_A": {"Ge–Ge": 2.45, "Ge–Sn": 2.569, "Si–Ge": 2.418, "Si–Si": 2.379, "Si–Sn": 2.539}, "band_gap_eV": {"HSE06": 0.839, "HSE06 with spin–orbit coupling": 0.775}, "HSE06_valleys_above_conduction_edge_eV": {"Δ": [0.14, 0.14, 0.0], "X": [0.24, 0.28, 0.06], "L": [0.27, 0.23, 0.26, 0.24], "Γ": [0.82]}, "splitting_of_top_two_valence_bands_from_its_parents_under_this_strain_eV": 0.045, "small_cells_own_highest_level_above_the_valence_edge_eV": 0.003, "structure_before_relaxing": {"cell_A": [[7.99, 0.0, 0.0], [0.0, 7.99, 0.0], [0.0, 0.0, 11.195]], "symbols": ["Ge", "Ge", "Ge", "Ge", "Ge", "Ge", "Ge", "Si", "Ge", "Ge", "Ge", "Si", "Si", "Si", "Ge", "Si", "Ge", "Ge", "Si", "Ge", "Si", "Si", "Si", "Ge", "Ge", "Sn", "Si", "Ge", "Si", "Ge", "Si", "Sn"], "positions_A": [[0.0, 0.0, 0.7], [1.998, 0.0, 2.099], [1.998, 1.998, 3.499], [0.0, 1.998, 4.898], [0.0, 0.0, 6.297], [1.998, 0.0, 7.697], [1.998, 1.998, 9.096], [0.0, 1.998, 10.496], [0.0, 3.995, 0.7], [1.998, 3.995, 2.099], [1.998, 5.993, 3.499], [0.0, 5.993, 4.898], [0.0, 3.995, 6.297], [1.998, 3.995, 7.697], [1.998, 5.993, 9.096], [0.0, 5.993, 10.496], [3.995, 0.0, 0.7], [5.993, 0.0, 2.099], [5.993, 1.998, 3.499], [3.995, 1.998, 4.898], [3.995, 0.0, 6.297], [5.993, 0.0, 7.697], [5.993, 1.998, 9.096], [3.995, 1.998, 10.496], [3.995, 3.995, 0.7], [5.993, 3.995, 2.099], [5.993, 5.993, 3.499], [3.995, 5.993, 4.898], [3.995, 3.995, 6.297], [5.993, 3.995, 7.697], [5.993, 5.993, 9.096], [3.995, 5.993, 10.496]]}, "structure_after_relaxing": {"cell_A": [[7.99, 0.0, 0.0], [0.0, 7.99, 0.0], [0.0, 0.0, 11.191]], "symbols": ["Ge", "Ge", "Ge", "Ge", "Ge", "Ge", "Ge", "Si", "Ge", "Ge", "Ge", "Si", "Si", "Si", "Ge", "Si", "Ge", "Ge", "Si", "Ge", "Si", "Si", "Si", "Ge", "Ge", "Sn", "Si", "Ge", "Si", "Ge", "Si", "Sn"], "positions_A": [[-0.01, 0.003, 0.645], [1.969, 0.014, 2.115], [1.974, 1.997, 3.538], [-0.02, 2.011, 4.942], [-0.021, -0.011, 6.297], [2.003, 0.008, 7.644], [1.97, 2.009, 9.046], [-0.014, 1.985, 10.425], [0.058, 3.997, 0.558], [1.961, 3.981, 2.099], [1.969, 5.994, 3.534], [-0.016, 5.985, 4.937], [0.012, 4.007, 6.276], [1.975, 3.985, 7.622], [1.891, 5.975, 8.977], [-0.012, 6.009, 10.416], [4.009, 0.081, 0.787], [6.026, 0.015, 2.181], [6.006, 1.922, 3.615], [4.009, 1.982, 4.963], [4.023, -0.001, 6.352], [5.999, 0.008, 7.7], [6.022, 1.974, 9.069], [4.012, 1.978, 10.442], [3.921, 3.904, 0.701], [6.018, 3.99, 2.159], [6.02, 6.076, 3.616], [4.012, 6.008, 4.961], [3.987, 3.996, 6.328], [6.021, 3.984, 7.677], [6.103, 6.015, 8.999], [4.008, 6.004, 10.443]]}}, "superlattice_before_relaxing": {"cell_A": [[7.99, 0.0, 0.0], [0.0, 7.99, 0.0], [0.0, 0.0, 33.737]], "symbols": ["Ge", "Ge", "Ge", "Ge", "Ge", "Ge", "Ge", "Ge", "Ge", "Ge", "Ge", "Ge", "Ge", "Ge", "Ge", "Ge", "Ge", "Ge", "Ge", "Ge", "Ge", "Ge", "Ge", "Ge", "Ge", "Ge", "Ge", "Ge", "Ge", "Ge", "Ge", "Ge", "Ge", "Ge", "Ge", "Ge", "Ge", "Ge", "Ge", "Ge", "Ge", "Ge", "Ge", "Ge", "Ge", "Ge", "Ge", "Ge", "Ge", "Ge", "Ge", "Ge", "Ge", "Ge", "Ge", "Si", "Ge", "Ge", "Ge", "Si", "Si", "Si", "Ge", "Si", "Ge", "Ge", "Si", "Ge", "Si", "Si", "Si", "Ge", "Ge", "Sn", "Si", "Ge", "Si", "Ge", "Si", "Sn", "Ge", "Ge", "Ge", "Ge", "Ge", "Ge", "Ge", "Si", "Ge", "Ge", "Si", "Ge", "Ge", "Sn", "Si", "Ge"], "positions_A": [[7.99, 7.99, 0.706], [1.998, 7.99, 2.119], [1.998, 1.998, 3.531], [7.99, 1.998, 4.944], [7.99, 7.99, 6.356], [1.998, 7.99, 7.769], [1.998, 1.998, 9.181], [7.99, 1.998, 10.594], [7.99, 7.99, 12.006], [1.998, 7.99, 13.419], [1.998, 1.998, 14.831], [7.99, 1.998, 16.244], [7.99, 3.995, 0.706], [1.998, 3.995, 2.119], [1.998, 5.993, 3.531], [7.99, 5.993, 4.944], [7.99, 3.995, 6.356], [1.998, 3.995, 7.769], [1.998, 5.993, 9.181], [7.99, 5.993, 10.594], [7.99, 3.995, 12.006], [1.998, 3.995, 13.419], [1.998, 5.993, 14.831], [7.99, 5.993, 16.244], [3.995, 7.99, 0.706], [5.993, 7.99, 2.119], [5.993, 1.998, 3.531], [3.995, 1.998, 4.944], [3.995, 7.99, 6.356], [5.993, 7.99, 7.769], [5.993, 1.998, 9.181], [3.995, 1.998, 10.594], [3.995, 7.99, 12.006], [5.993, 7.99, 13.419], [5.993, 1.998, 14.831], [3.995, 1.998, 16.244], [3.995, 3.995, 0.706], [5.993, 3.995, 2.119], [5.993, 5.993, 3.531], [3.995, 5.993, 4.944], [3.995, 3.995, 6.356], [5.993, 3.995, 7.769], [5.993, 5.993, 9.181], [3.995, 5.993, 10.594], [3.995, 3.995, 12.006], [5.993, 3.995, 13.419], [5.993, 5.993, 14.831], [3.995, 5.993, 16.244], [7.98, 0.003, 17.595], [1.969, 0.014, 19.065], [1.974, 1.997, 20.488], [7.971, 2.011, 21.892], [7.969, 7.979, 23.247], [2.003, 0.008, 24.594], [1.97, 2.009, 25.996], [7.976, 1.985, 27.375], [0.058, 3.997, 17.508], [1.961, 3.981, 19.049], [1.969, 5.994, 20.484], [7.975, 5.985, 21.887], [0.012, 4.007, 23.226], [1.975, 3.985, 24.572], [1.891, 5.975, 25.927], [7.978, 6.009, 27.366], [4.009, 0.081, 17.737], [6.026, 0.015, 19.131], [6.006, 1.922, 20.565], [4.009, 1.982, 21.913], [4.023, 7.989, 23.302], [5.999, 0.008, 24.65], [6.022, 1.974, 26.019], [4.012, 1.978, 27.392], [3.921, 3.904, 17.651], [6.018, 3.99, 19.109], [6.02, 6.076, 20.566], [4.012, 6.008, 21.911], [3.987, 3.996, 23.278], [6.021, 3.984, 24.627], [6.103, 6.015, 25.949], [4.008, 6.004, 27.393], [7.98, 0.003, 28.786], [1.969, 0.014, 30.256], [1.974, 1.997, 31.679], [7.971, 2.011, 33.083], [0.058, 3.997, 28.699], [1.961, 3.981, 30.241], [1.969, 5.994, 31.675], [7.975, 5.985, 33.079], [4.009, 0.081, 28.928], [6.026, 0.015, 30.322], [6.006, 1.922, 31.756], [4.009, 1.982, 33.104], [3.921, 3.904, 28.842], [6.018, 3.99, 30.3], [6.02, 6.076, 31.757], [4.012, 6.008, 33.103]]}, "superlattice_after_relaxing": {"cell_A": [[7.99, 0.0, 0.0], [0.0, 7.99, 0.0], [0.0, 0.0, 33.737]], "symbols": ["Ge", "Ge", "Ge", "Ge", "Ge", "Ge", "Ge", "Ge", "Ge", "Ge", "Ge", "Ge", "Ge", "Ge", "Ge", "Ge", "Ge", "Ge", "Ge", "Ge", "Ge", "Ge", "Ge", "Ge", "Ge", "Ge", "Ge", "Ge", "Ge", "Ge", "Ge", "Ge", "Ge", "Ge", "Ge", "Ge", "Ge", "Ge", "Ge", "Ge", "Ge", "Ge", "Ge", "Ge", "Ge", "Ge", "Ge", "Ge", "Ge", "Ge", "Ge", "Ge", "Ge", "Ge", "Ge", "Si", "Ge", "Ge", "Ge", "Si", "Si", "Si", "Ge", "Si", "Ge", "Ge", "Si", "Ge", "Si", "Si", "Si", "Ge", "Ge", "Sn", "Si", "Ge", "Si", "Ge", "Si", "Sn", "Ge", "Ge", "Ge", "Ge", "Ge", "Ge", "Ge", "Si", "Ge", "Ge", "Si", "Ge", "Ge", "Sn", "Si", "Ge"], "positions_A": [[8.011, 7.949, 0.748], [1.998, 7.981, 2.167], [1.991, 2.013, 3.533], [7.986, 2.003, 4.947], [7.99, 7.993, 6.359], [1.995, 7.993, 7.775], [1.996, 1.998, 9.189], [7.986, 2.002, 10.596], [7.979, 7.991, 11.994], [1.996, 7.992, 13.375], [1.999, 1.965, 14.816], [8.008, 1.974, 16.244], [7.978, 4.038, 0.699], [1.996, 4.008, 2.105], [2.003, 5.98, 3.556], [7.986, 5.989, 4.953], [7.987, 3.994, 6.365], [1.995, 3.993, 7.775], [1.997, 5.992, 9.186], [7.986, 5.988, 10.594], [7.992, 3.994, 12.016], [1.998, 3.993, 13.435], [1.995, 6.025, 14.806], [8.007, 6.014, 16.239], [3.969, 7.989, 0.738], [5.987, 7.98, 2.128], [5.994, 2.0, 3.526], [3.994, 2.003, 4.94], [3.992, 7.997, 6.361], [5.991, 7.993, 7.772], [5.993, 2.001, 9.183], [3.998, 2.002, 10.595], [4.006, 7.991, 11.995], [5.994, 7.991, 13.424], [5.994, 1.995, 14.847], [3.982, 1.971, 16.246], [4.001, 4.0, 0.693], [5.987, 4.008, 2.123], [5.981, 5.993, 3.55], [3.993, 5.988, 4.968], [3.995, 3.989, 6.367], [5.991, 3.993, 7.773], [5.991, 5.989, 9.18], [3.998, 5.988, 10.595], [3.995, 3.994, 12.016], [5.994, 3.992, 13.43], [5.998, 5.994, 14.838], [3.981, 6.018, 16.222], [7.983, -0.003, 17.699], [2.003, -0.012, 19.094], [2.021, 1.995, 20.486], [7.973, 2.013, 21.85], [7.967, 7.991, 23.236], [2.0, 0.013, 24.593], [1.97, 2.014, 25.992], [7.974, 1.987, 27.36], [0.088, 3.996, 17.604], [2.011, 4.005, 19.083], [1.982, 5.994, 20.53], [7.974, 5.981, 21.903], [0.012, 3.996, 23.216], [1.971, 3.98, 24.567], [1.89, 5.971, 25.918], [7.976, 6.009, 27.35], [4.008, -0.015, 17.695], [5.994, -0.013, 19.153], [5.975, 1.923, 20.549], [4.019, 1.981, 21.941], [4.028, 7.99, 23.319], [6.004, 0.013, 24.65], [6.023, 1.975, 26.014], [4.015, 1.984, 27.384], [3.911, 4.008, 17.584], [5.984, 4.005, 19.102], [6.014, 6.064, 20.595], [4.019, 6.006, 21.947], [3.99, 3.993, 23.295], [6.027, 3.979, 24.625], [6.106, 6.014, 25.938], [4.012, 5.998, 27.385], [7.98, 0.005, 28.757], [1.96, 0.019, 30.226], [1.95, 1.999, 31.652], [7.978, 1.974, 33.111], [0.046, 3.998, 28.677], [1.943, 3.98, 30.213], [1.955, 5.996, 31.631], [7.981, 6.019, 33.054], [4.007, 0.084, 28.908], [6.031, 0.021, 30.289], [6.024, 1.903, 31.753], [3.995, 1.977, 33.036], [3.928, 3.901, 28.849], [6.032, 3.987, 30.311], [6.027, 6.099, 31.734], [3.998, 6.017, 33.031]]}, "run_times": ["r²SCAN+rVV10 relaxation of a strained layer in VASP, 2 runs (4 to 32 atoms): 76 to 1,958 s each on 16 vCPUs (AMD EPYC, Intel Xeon).", "r²SCAN and HSE06 levels of a strained layer in VASP, 2 runs (4 to 32 atoms): 237 to 2,355 s each on 16 vCPUs (AMD EPYC, Intel Xeon).", "r²SCAN levels of a strained layer, without and with spin–orbit coupling, in VASP, 2 runs (4 to 32 atoms): 44 to 680 s each on 16 vCPUs (AMD EPYC, Intel Xeon).", "r²SCAN relaxation of the superlattice in VASP (96 atoms): 1,749 s on 60 vCPUs (AMD EPYC)."]}